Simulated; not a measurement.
{"formula": "Pb2SeI2", "space_group": "R-3m", "property": "effective masses", "method": {"name": "r²SCAN+rVV10 without spin–orbit coupling or phonons, as the bare bands' conductivity masses, averaged over each edge's carriers at 300 K", "program": "The DFT code and BoltzTraP2 26.3.1", "known_error": "Without spin–orbit coupling, masses in compounds of Tl, Pb, Bi, Po or At can be far off, and in our tests on two lead chalcogenides were about four times the measured ones or more."}, "notes": ["A carrier's mass is the harmonic mean over directions.", "The distance to the next band is the least at one k-point, among the states within 0.1 eV of the edge.", "Spin–orbit coupling on its heavy atoms can change the masses markedly.", "The remaining notes are on the crystal's structure and ground state.", "Without spin–orbit coupling, the gap in r²SCAN+rVV10 of a compound of Pb, Bi or Po can be far wider than the real one, as it is in PbTe and Bi₂Te₃.", "With spin–orbit coupling a gap in r²SCAN+rVV10 is usually too narrow, so it needn't be nearer the real one than the gap without."], "values": {"electron_mass_mₑ": 0.32, "electron_masses_by_direction_mₑ": {"in the ab plane": 0.24, "along c": 0.88}, "electron_density_of_states_mass_mₑ": 0.34, "effective_density_of_conduction_states_at_300_K_per_cm3": 5e+18, "conduction_bottom_at": "Γ", "distance_to_the_next_conduction_band_eV": 0.99, "hole_mass_mₑ": 0.44, "hole_masses_by_direction_mₑ": {"in the ab plane": 0.37, "along c": 0.72}, "hole_density_of_states_mass_mₑ": 0.42, "effective_density_of_valence_states_at_300_K_per_cm3": 6.9e+18, "valence_top_at": "Γ", "distance_to_the_next_valence_band_eV": 0.88}, "structure": {"cell": {"a": 4.444, "c": 31.991}, "sites": [["Pb", "6c", 0, 0, 0.3872], ["Se", "3a", 0, 0, 0], ["I", "6c", 0, 0, 0.2185]], "relaxed_in": "r²SCAN+rVV10", "starting_structure": "a calculated one, made by putting other elements into a structure from the Materials Project or the Crystallography Open Database and relaxing it with the learned potential PET-OMat"}, "ground_state": {"method": "r²SCAN+rVV10", "program": "dft", "energy_above_hull_meV_per_atom": 8, "magnetic_order": "none"}, "run_times": {"this_property": ["r²SCAN+rVV10 single point with band energies, 4 runs (5 atoms, 50 k-points): from 8 s (bands at 48 k-points) to 14 s (bands at 116 k-points) on 4 vCPUs (AMD EPYC), summing to 43 s.", "r²SCAN+rVV10 single point with band energies, 2 runs (5 atoms, 50 k-points, bands at 320 k-points): 7 to 8 s each on 16 vCPUs (AMD EPYC).", "BoltzTraP2, band interpolation and Boltzmann transport (5 atoms, 2 bands, 347 irreducible k-points): 16 s on 4 vCPUs (Intel Xeon).", "Together these used 7.9 vCPU-minutes."]}}